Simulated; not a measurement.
{"material": "amorphous TeO₂", "defect": "O vacancy", "method": "These results are calculated by density functional theory, in the hybrid HSE06 unless a key names another functional. The film is modelled by 6 periodic cells, with no surface, which were chosen from 8 for a low energy and a wide gap. First the learned potential PET-MAD-S 1.6 quenched them from the melt at about 50 K/ps, with springs to keep hot anions from pairing. r²SCAN then aged each by keeping whichever of over 100 local disturbances lowered it, and r²SCAN+rVV10 relaxed it to zero stress. Plain r²SCAN then relaxed its atoms once more. Each site is a random O atom of a cell. The film only relaxes about the defect, and isn't melted or annealed with it. The search can move the defect by a bond or more, and to another place at each charge. Our plane-wave PAW DFT code relaxed each charge at fixed volume and spin, first in r²SCAN (500 eV) from distorted starts and from the neighbouring charges' structures, and then in HSE06 (450 eV) from the best of those, at Γ. Spin–orbit coupling and zero-point motion are left out. Charged cells have Kumagai and Oba's correction, and vertical levels that of Gake et al., both in our own code, with the film's dielectric constants from perturbation theory in r²SCAN, at Γ in one to three of its cells.", "known_error": "In our tests, mostly on vacancies, H and main-group guests in oxides and nitrides, a site's thermodynamic level in HSE06 moved by 0.05 eV in VASP at the same structures (root mean square), by 0.2 in a cell four times as large, and by 0.2 with 60% more starts, which moved a mean of six sites by 0.1. Most hardly moved, and a few by 1 eV or more. Those starts moved HSE06's vertical levels by 0.4 eV, and formation energies in both HSE06 and r²SCAN by 0.2, apart from two sites in Si₃N₄. Where we compared them, HSE06's gaps of such cells lay from about 1.5 eV under measured ones (SiO₂ and AlN) to about 1 over (Nb₂O₅), so whether a level near an edge is in a real film's gap isn't settled.", "check_against_measurements": "In HSE06, eleven vertical levels in amorphous oxides were 0.9 eV from measured absorption, photoemission and detrapping energies (root mean square), which misses our bar of 0.6, though an absorption also has the attraction that these leave out. The error in a change was 1.2 eV, against 2.1 for predicting none. HSE06's thermodynamic levels in two silicate glasses failed against redox potentials in melts: under 80% of pairs were in order, and changes were worse than predicting none. A melt compensates each charge and these cells don't, and the errors follow the defect's charge, by about 1 eV for each unit.", "definitions": "A level is the Fermi level at which two relaxed charges are equal in energy, whatever barrier lies between them. A vertical level keeps the atoms of its first charge, and has no attraction between electron and hole. Each method's edges are its own highest filled and lowest empty levels of the same cell with nothing added. They can be tail states, and they and the film's own traps can lie on the miscoordinated atoms that a fast quench leaves. U is the level at which a charge gains an electron less that at which it loses one. It is given only at sites where every carrier is on or beside the defect, so its mean needn't be the difference of the mean levels. A carrier counts as spread if under about half of it lies in a sphere of 15 atoms' volume. So small a cell can't hold a shallow, hydrogen-like state. A state with no unpaired electron is spin-restricted. Each method has its own state of each charge, which is the lowest that it found, except that one with a spread carrier has to be 0.7 eV lower to count, and one with a carrier trapped elsewhere 0.5 eV. Charges that weren't tried can be lower, as the film itself can trap further carriers. A bond is any contact within 0.45 Å of the covalent radii's sum that no third atom bridges at over 80°. Formation energies have the Fermi level at the method's own valence edge, and exchange atoms with O₂ molecules. They leave out what the glass itself gained, where undoing the defect shows a gain. That as first relaxed is of the vacancy where it was made, with no search. An atom's spin or share is that in its Voronoi cell.", "charges_tried": ["+2", "+1", "0", "−1", "−2"], "site": "5 of 6", "place_angstrom": [12.0, 6.35, 7.0], "bonds_of_the_O_that_was_there_in_r2scan": "Te at 1.88, Te at 2.03 Å", "the_host_cells_atoms_by_number_of_bonds_in_r2scan": {"O": {"1": 1, "2": 65, "3": 2}, "Te": {"3": 4, "4": 25, "5": 5}}, "structure_before_relaxing_made_from_the_r2scan_host": {"lattice_angstrom": [[12.574, 0.032, -0.291], [0.032, 11.665, -0.038], [-0.258, -0.028, 11.181]], "positions_angstrom": {"O1": [0.52, 10.68, 10.92], "O2": [9.91, 9.44, 11.04], "O3": [8.89, 9.52, 8.34], "O4": [4.93, 3.18, 3.25], "O5": [6.46, -0.12, 7.55], "O6": [4.6, 9.56, 8.52], "O7": [0.68, 1.21, 1.85], "O8": [9.01, 0.64, 2.84], "O9": [11.09, 11.69, 1.12], "O10": [9.61, 11.72, 9.86], "O11": [6.36, 7.55, 6.19], "O12": [-0.22, 10.76, 5.29], "O13": [4.66, 12.08, 9.46], "O14": [1.42, 6.63, 9.07], "O15": [10.98, 7.54, 3.97], "O16": [11.36, 1.47, 5.53], "O17": [5.61, 6.87, 1.09], "O18": [7.03, 4.69, 2.58], "O19": [1.68, 0.6, 4.21], "O20": [7.21, 0.38, 4.92], "O21": [8.12, 9.42, 5.86], "O22": [4.59, 0.65, 3.87], "O23": [3.28, 0.11, 6.55], "O24": [2.53, 8.53, 4.22], "O25": [6.28, 4.88, 5.24], "O26": [0.02, 3.37, 7.54], "O27": [4.79, 9.3, 2.68], "O28": [5.61, 9.98, 0.07], "O29": [5.69, 5.47, 7.79], "O30": [7.09, 2.93, 7.93], "O31": [1.32, 0.84, 9.11], "O32": [3.72, 7.37, 7.41], "O33": [8.34, 7.42, 3.87], "O34": [7.58, 5.13, 9.59], "O35": [7.89, 8.66, 1.48], "O36": [6.65, 11.11, 2.4], "O37": [5.49, 1.29, 0.87], "O38": [0.52, 7.61, 2.52], "O39": [2.51, 8.98, 1.06], "O40": [3.1, 2.18, 10.62], "O41": [5.11, 4.01, 11.7], "O42": [0.84, 6.34, 4.96], "O43": [9.68, 4.63, 2.77], "O44": [0.65, 10.22, 2.67], "O45": [10.0, 9.7, 2.61], "O46": [5.34, 10.16, 5.55], "O47": [10.81, 9.16, 6.41], "O48": [1.93, 9.74, 8.71], "O49": [10.05, 4.81, 7.82], "O50": [2.04, 5.76, 11.63], "O51": [7.14, 1.06, 10.08], "O52": [2.51, 4.11, 2.59], "O53": [10.71, 2.78, 1.19], "O54": [10.77, 4.08, 5.16], "O55": [1.33, 8.16, 6.81], "O56": [4.98, 7.26, 4.18], "O57": [8.3, 6.22, 0.66], "O58": [10.3, 7.45, 8.75], "O59": [10.53, 5.27, -0.52], "O60": [3.19, 4.52, 9.29], "O61": [9.31, 2.81, 9.74], "O62": [8.18, 2.91, 4.42], "O63": [10.93, 11.56, 7.61], "O64": [2.87, 2.57, 7.71], "O65": [3.0, 2.61, 5.1], "O66": [12.52, 3.76, 3.04], "O67": [0.62, 3.38, 0.46], "Te68": [6.67, 8.85, 4.73], "Te69": [9.38, 10.82, 1.13], "Te70": [9.65, 7.74, 2.56], "Te71": [0.66, 9.06, 1.11], "Te72": [5.09, 2.16, 10.44], "Te73": [8.06, 4.77, 4.2], "Te74": [10.74, 3.15, 3.32], "Te75": [2.0, 1.42, 6.29], "Te76": [3.09, 9.16, 7.18], "Te77": [2.12, -0.57, 10.08], "Te78": [0.92, 4.69, 1.84], "Te79": [2.96, 6.22, 10.08], "Te80": [5.95, 10.69, 9.18], "Te81": [5.45, 0.39, 5.89], "Te82": [9.3, 8.22, 6.93], "Te83": [7.28, 1.23, 3.2], "Te84": [7.06, 7.59, 0.18], "Te85": [10.67, 11.23, 5.78], "Te86": [1.27, 6.26, 6.94], "Te87": [11.96, 1.75, 0.25], "Te88": [10.88, 2.98, 6.72], "Te89": [5.0, 6.13, 6.02], "Te90": [8.67, 4.44, 11.09], "Te91": [3.6, 7.85, 2.86], "Te92": [8.45, 1.45, 8.8], "Te93": [0.02, 11.86, 3.44], "Te94": [11.26, 5.83, 8.82], "Te95": [3.37, 2.03, 3.28], "Te96": [0.31, 8.09, 4.4], "Te97": [7.46, 4.74, 7.73], "Te98": [5.14, 4.82, 2.17], "Te99": [10.5, 10.14, 9.27], "Te100": [1.91, 2.93, 9.31], "Te101": [4.96, 10.93, 1.55]}}, "gap_in_hse06_ev": 3.88, "gap_in_r2scan_ev": 3.06, "levels": [{"charges": "+2/+1", "above_valence_edge_in_hse06_ev": 2.64, "below_conduction_edge_in_hse06_ev": 1.24, "above_valence_edge_in_r2scan_ev": 2.09}, {"charges": "+1/0", "above_valence_edge_in_hse06_ev": 2.0, "below_conduction_edge_in_hse06_ev": 1.88, "above_valence_edge_in_r2scan_ev": 1.47, "notes_on_hse06": ["Here neither charge is the lowest anywhere in the gap."]}, {"charges": "0/−1", "above_valence_edge_in_hse06_ev": 2.79, "below_conduction_edge_in_hse06_ev": 1.09, "above_valence_edge_in_r2scan_ev": 2.31, "notes_on_hse06": ["Here neither charge is the lowest anywhere in the gap."]}, {"charges": "−1/−2", "above_valence_edge_in_hse06_ev": 1.82, "below_conduction_edge_in_hse06_ev": 2.06, "above_valence_edge_in_r2scan_ev": 1.34}, {"charges": "+2/0", "above_valence_edge_in_hse06_ev": 2.32, "below_conduction_edge_in_hse06_ev": 1.56, "above_valence_edge_in_r2scan_ev": 1.78}, {"charges": "0/−2", "above_valence_edge_in_hse06_ev": 2.31, "below_conduction_edge_in_hse06_ev": 1.57, "above_valence_edge_in_r2scan_ev": 1.83}, {"charges": "+2/−2", "above_valence_edge_in_hse06_ev": 2.31, "below_conduction_edge_in_hse06_ev": 1.57, "above_valence_edge_in_r2scan_ev": 1.8}], "vertical_levels": [{"from_charge": "+2", "to_charge": "+1", "above_valence_edge_in_hse06_ev": 3.9, "below_conduction_edge_in_hse06_ev": -0.02, "notes_on_hse06": ["Here it lies within the conduction band."]}, {"from_charge": "+1", "to_charge": "+2", "above_valence_edge_in_hse06_ev": 0.31, "below_conduction_edge_in_hse06_ev": 3.56}, {"from_charge": "+1", "to_charge": "0", "above_valence_edge_in_hse06_ev": 3.28, "below_conduction_edge_in_hse06_ev": 0.6}, {"from_charge": "0", "to_charge": "+1", "above_valence_edge_in_hse06_ev": 0.62, "below_conduction_edge_in_hse06_ev": 3.26}, {"from_charge": "−1", "to_charge": "0", "above_valence_edge_in_hse06_ev": 0.65, "below_conduction_edge_in_hse06_ev": 3.23}, {"from_charge": "−1", "to_charge": "−2", "above_valence_edge_in_hse06_ev": 3.19, "below_conduction_edge_in_hse06_ev": 0.69}, {"from_charge": "−2", "to_charge": "−1", "above_valence_edge_in_hse06_ev": 0.75, "below_conduction_edge_in_hse06_ev": 3.13}], "u_by_charge_in_hse06_ev": {"+1": -0.64, "0": 0.79, "−1": -0.97}, "neutral_formation_energy_as_first_relaxed_in_hse06_ev": 2.12, "neutral_formation_energy_as_first_relaxed_in_r2scan_ev": 2.3, "states_in_hse06": [{"charge": "+2", "unpaired_electrons": 0, "lowest_of_the_charges_tried_at_fermi_levels": "below 2.31 eV", "formation_energy_in_hse06_ev": -2.68, "formation_energy_in_r2scan_ev": -1.47, "correction_included_in_hse06_ev": 0.07, "O_atoms_that_moved_over_1.2_angstrom_and_may_have_moved_the_defect": 4, "unpaired_electrons_tried_in_either_method": [0], "starts": {"HSE06": 1, "r²SCAN": 16}, "largest_force_ev_per_angstrom": 0.044, "relaxed_positions_of_atoms_that_moved_over_0.15_angstrom": {"O4": [4.98, 3.18, 3.09], "O6": [4.21, 9.61, 8.18], "O7": [0.67, 1.05, 1.99], "O12": [-0.12, 10.78, 5.55], "O13": [4.51, 12.04, 9.39], "O14": [0.78, 7.42, 10.86], "O15": [11.21, 7.74, 3.92], "O16": [11.37, 1.49, 5.71], "O17": [5.74, 6.72, 0.91], "O23": [3.03, 0.13, 6.73], "O24": [2.74, 8.51, 4.23], "O25": [6.16, 4.79, 5.15], "O26": [-0.02, 3.38, 7.73], "O27": [4.97, 9.19, 2.59], "O30": [6.92, 2.73, 8.02], "O31": [1.1, 1.05, 9.22], "O32": [2.44, 7.63, 7.3], "O33": [8.54, 7.58, 4.09], "O35": [7.88, 8.56, 1.6], "O37": [5.32, 1.24, 0.82], "O38": [0.8, 7.52, 2.6], "O39": [2.55, 9.11, 1.19], "O40": [3.09, 2.43, 10.51], "O41": [5.33, 3.89, 11.57], "O42": [1.06, 6.41, 5.04], "O44": [0.6, 10.07, 2.95], "O48": [1.53, 10.07, 8.39], "O49": [10.23, 4.93, 7.68], "O50": [2.45, 5.38, 11.76], "O51": [7.03, 0.58, 9.96], "O52": [2.51, 4.02, 2.82], "O55": [-0.16, 6.58, 7.46], "O56": [5.08, 7.02, 4.01], "O57": [8.51, 6.26, 0.5], "O59": [10.59, 5.07, -0.7], "O60": [1.96, 5.53, 9.05], "O61": [9.06, 2.64, 9.79], "O63": [10.9, 11.53, 7.75], "O64": [2.72, 2.74, 7.75], "O65": [3.14, 2.56, 5.13], "O67": [0.7, 3.24, 0.63], "Te68": [6.81, 8.89, 4.76], "Te70": [9.71, 7.84, 2.67], "Te71": [0.71, 8.87, 1.13], "Te75": [1.91, 1.54, 6.2], "Te76": [2.79, 9.63, 6.99], "Te77": [1.9, -0.52, 9.96], "Te78": [1.0, 4.59, 1.93], "Te79": [2.49, 6.66, 10.45], "Te85": [10.74, 11.24, 5.93], "Te86": [1.51, 6.01, 6.9], "Te87": [11.97, 1.65, 0.41], "Te89": [5.09, 6.13, 5.84], "Te92": [8.4, 1.23, 8.8], "Te93": [0.04, 11.73, 3.59], "Te96": [0.52, 8.15, 4.41], "Te97": [7.36, 4.5, 7.7], "Te98": [5.2, 4.82, 1.95], "Te100": [1.66, 2.94, 9.27]}}, {"charge": "+1", "unpaired_electrons": 1, "carriers": "on or beside the defect", "formation_energy_in_hse06_ev": -0.04, "formation_energy_in_r2scan_ev": 0.61, "correction_included_in_hse06_ev": 0.0, "O_atoms_that_moved_over_1.2_angstrom_and_may_have_moved_the_defect": 3, "atoms_with_most_spin": [{"atom": "Te86", "spin": 0.64, "from_where_the_vacancy_was_made_angstrom": 2.2, "bonds": "O at 1.87, O at 1.89 Å"}, {"atom": "O55", "spin": 0.1, "from_where_the_vacancy_was_made_angstrom": 0.4, "bonds": "Te at 1.87, Te at 2.12 Å"}], "unpaired_electrons_tried_in_either_method": [1], "starts": {"HSE06": 1, "r²SCAN": 21}, "largest_force_ev_per_angstrom": 0.033, "relaxed_positions_of_atoms_that_moved_over_0.15_angstrom": {"O1": [0.62, 10.33, 10.66], "O2": [9.78, 9.48, 11.1], "O3": [8.9, 9.41, 8.44], "O5": [6.56, 0.01, 7.58], "O6": [4.58, 9.81, 8.37], "O7": [0.75, 0.91, 1.95], "O8": [8.92, 0.76, 2.76], "O11": [6.56, 7.42, 6.1], "O12": [-0.17, 10.73, 5.49], "O14": [0.88, 7.26, 10.76], "O15": [11.09, 7.87, 3.79], "O16": [11.29, 1.43, 5.66], "O19": [1.71, 0.52, 4.38], "O22": [4.64, 0.73, 3.99], "O23": [3.3, 0.26, 6.75], "O26": [-0.17, 3.33, 7.68], "O28": [5.51, 10.12, 0.0], "O32": [3.98, 7.7, 6.93], "O33": [8.4, 7.59, 3.93], "O37": [5.31, 1.33, 0.84], "O38": [0.75, 7.49, 2.49], "O39": [2.59, 9.01, 1.19], "O40": [3.09, 2.51, 10.53], "O42": [0.86, 6.21, 4.64], "O44": [0.5, 9.97, 2.96], "O45": [9.79, 9.85, 2.62], "O46": [5.2, 10.29, 5.74], "O48": [1.98, 9.72, 8.31], "O49": [10.13, 4.9, 7.66], "O50": [2.49, 5.38, 11.98], "O52": [2.47, 4.04, 2.98], "O55": [-0.17, 6.3, 7.23], "O56": [5.13, 7.25, 4.12], "O58": [10.57, 7.45, 8.65], "O59": [10.59, 5.29, -0.7], "O60": [1.94, 4.98, 9.26], "O63": [10.81, 11.52, 7.69], "O64": [2.61, 2.78, 7.76], "O66": [12.48, 3.64, 3.14], "O67": [0.77, 3.22, 0.73], "Te68": [6.93, 8.72, 4.71], "Te69": [9.31, 10.96, 1.08], "Te70": [9.64, 7.94, 2.5], "Te71": [0.77, 8.77, 0.91], "Te76": [3.49, 9.54, 6.82], "Te77": [2.16, -0.8, 9.81], "Te78": [0.96, 4.57, 2.07], "Te79": [2.54, 6.33, 10.42], "Te80": [5.98, 10.87, 9.2], "Te86": [1.04, 5.25, 6.26], "Te87": [12.08, 1.62, 0.4], "Te88": [10.71, 2.97, 6.73], "Te93": [0.08, 11.69, 3.62], "Te94": [11.39, 5.78, 8.71], "Te96": [0.47, 8.16, 4.26], "Te100": [1.63, 2.83, 9.37]}}, {"charge": "0", "unpaired_electrons": 0, "carriers": "on or beside the defect", "formation_energy_in_hse06_ev": 1.95, "formation_energy_in_r2scan_ev": 2.08, "O_atoms_that_moved_over_1.2_angstrom_and_may_have_moved_the_defect": 4, "shortest_new_or_shortened_unbridged_contacts_between_the_films_cations": ["Te76–Te89 at 3.07 Å"], "other_minima": [{"uncorrected_energy_over_this_in_hse06_ev": 0.16, "unpaired_electrons": 0}], "unpaired_electrons_tried_in_either_method": [0, 2], "starts": {"HSE06": 2, "r²SCAN": 46}, "largest_force_ev_per_angstrom": 0.031, "relaxed_positions_of_atoms_that_moved_over_0.15_angstrom": {"O1": [0.41, 10.53, 11.05], "O6": [4.8, 9.24, 8.3], "O11": [6.71, 7.39, 5.91], "O12": [-0.15, 10.8, 5.47], "O13": [4.54, 11.89, 9.42], "O14": [0.7, 7.46, 10.77], "O15": [11.19, 7.76, 3.82], "O17": [5.69, 6.75, 0.91], "O21": [8.29, 9.46, 5.9], "O24": [2.87, 8.47, 4.37], "O26": [-0.1, 3.31, 7.68], "O27": [4.94, 9.18, 2.64], "O29": [5.71, 5.64, 7.74], "O30": [6.92, 2.96, 8.03], "O31": [1.12, 0.88, 9.32], "O32": [2.44, 7.37, 7.21], "O33": [8.57, 7.6, 3.94], "O37": [5.28, 1.17, 0.79], "O38": [0.94, 7.5, 2.69], "O40": [3.06, 2.35, 10.57], "O41": [5.4, 3.81, 11.57], "O42": [0.97, 6.32, 5.04], "O44": [0.62, 10.1, 2.9], "O47": [10.92, 9.18, 6.53], "O48": [1.94, 9.83, 8.84], "O49": [10.2, 4.94, 7.69], "O50": [2.41, 5.48, 11.69], "O55": [-0.19, 6.46, 7.43], "O56": [5.11, 6.91, 3.92], "O57": [8.45, 6.27, 0.6], "O58": [10.48, 7.47, 8.74], "O60": [1.84, 5.48, 9.03], "O64": [2.73, 2.59, 7.79], "O66": [12.45, 3.91, 3.02], "Te68": [7.09, 8.79, 4.65], "Te70": [9.75, 7.9, 2.48], "Te72": [5.01, 2.03, 10.35], "Te76": [3.75, 8.95, 6.56], "Te77": [2.02, -0.66, 10.2], "Te79": [2.4, 6.73, 10.32], "Te80": [5.88, 10.56, 9.12], "Te82": [9.47, 8.19, 7.07], "Te86": [1.48, 5.81, 6.89], "Te89": [5.06, 6.27, 5.84], "Te93": [0.04, 11.75, 3.56], "Te94": [11.41, 5.83, 8.8], "Te96": [0.5, 8.06, 4.45], "Te98": [5.15, 4.76, 1.9], "Te100": [1.66, 2.74, 9.34]}}, {"charge": "−1", "unpaired_electrons": 1, "carriers": "on or beside the defect", "formation_energy_in_hse06_ev": 4.74, "formation_energy_in_r2scan_ev": 4.39, "correction_included_in_hse06_ev": 0.12, "O_atoms_that_moved_over_1.2_angstrom_and_may_have_moved_the_defect": 3, "atoms_with_most_spin": [{"atom": "Te86", "spin": 0.69, "from_where_the_vacancy_was_made_angstrom": 2.0, "bonds": "O at 2.02, O at 2.38 Å"}, {"atom": "O42", "spin": 0.1, "from_where_the_vacancy_was_made_angstrom": 2.9, "bonds": "Te at 1.91, Te at 2.02 Å"}], "unpaired_electrons_tried_in_either_method": [1], "starts": {"HSE06": 1, "r²SCAN": 39}, "largest_force_ev_per_angstrom": 0.024, "relaxed_positions_of_atoms_that_moved_over_0.15_angstrom": {"O1": [0.42, 10.46, 10.71], "O6": [4.44, 9.72, 8.51], "O7": [0.7, 1.0, 1.86], "O13": [4.58, 12.23, 9.46], "O14": [0.73, 7.31, 10.94], "O15": [11.14, 7.69, 3.91], "O17": [5.73, 6.78, 1.08], "O18": [7.03, 4.95, 2.82], "O23": [3.42, 0.09, 6.4], "O25": [6.61, 4.69, 5.6], "O26": [-0.08, 3.15, 7.81], "O28": [5.47, 10.18, 0.02], "O31": [1.09, 1.19, 9.76], "O32": [3.92, 7.43, 7.18], "O33": [8.5, 7.5, 4.0], "O34": [7.5, 5.0, 9.59], "O37": [5.37, 1.37, 0.84], "O38": [0.73, 7.51, 2.56], "O39": [2.49, 9.11, 1.22], "O40": [3.2, 2.65, 10.56], "O41": [5.48, 3.97, 11.79], "O42": [0.97, 6.29, 4.83], "O44": [0.53, 10.06, 2.91], "O48": [1.83, 10.81, 8.23], "O49": [10.31, 4.96, 7.57], "O50": [2.34, 5.31, 11.7], "O52": [2.57, 4.07, 2.75], "O54": [10.99, 4.04, 5.17], "O55": [2.12, 8.37, 8.97], "O56": [4.98, 7.45, 4.21], "O57": [8.47, 6.23, 0.55], "O58": [10.51, 7.48, 8.6], "O59": [10.59, 5.25, -0.79], "O60": [2.02, 5.53, 9.01], "O63": [10.77, 11.55, 7.62], "O64": [2.76, 2.45, 7.84], "O67": [0.72, 3.26, 0.51], "Te71": [0.64, 8.85, 1.07], "Te73": [8.19, 4.74, 4.31], "Te76": [2.92, 9.16, 7.5], "Te77": [1.95, -0.48, 10.08], "Te78": [1.1, 4.67, 1.77], "Te79": [2.48, 6.72, 10.36], "Te80": [5.85, 10.83, 9.23], "Te86": [1.24, 5.8, 6.78], "Te89": [4.94, 6.28, 6.11], "Te90": [8.7, 4.44, 10.94], "Te96": [0.49, 8.08, 4.39], "Te97": [7.37, 4.71, 7.59], "Te100": [1.75, 2.98, 9.34], "Te101": [4.89, 11.07, 1.56]}}, {"charge": "−2", "unpaired_electrons": 0, "carriers": "on or beside the defect", "lowest_of_the_charges_tried_at_fermi_levels": "above 2.31 eV", "formation_energy_in_hse06_ev": 6.56, "formation_energy_in_r2scan_ev": 5.74, "correction_included_in_hse06_ev": 0.35, "O_atoms_that_moved_over_1.2_angstrom_and_may_have_moved_the_defect": 4, "shortest_new_or_shortened_unbridged_contacts_between_the_films_cations": ["Te86–Te94 at 3.04 Å"], "unpaired_electrons_tried_in_either_method": [0], "starts": {"HSE06": 1, "r²SCAN": 33}, "largest_force_ev_per_angstrom": 0.051, "relaxed_positions_of_atoms_that_moved_over_0.15_angstrom": {"O1": [0.43, 10.38, 10.71], "O3": [8.87, 9.37, 8.4], "O6": [4.32, 9.99, 8.38], "O7": [0.71, 1.02, 1.84], "O8": [8.95, 0.68, 2.7], "O11": [6.55, 7.52, 6.15], "O13": [4.61, 12.29, 9.49], "O14": [0.74, 7.33, 11.03], "O15": [10.98, 7.76, 3.94], "O18": [7.02, 4.93, 2.79], "O23": [3.42, 0.03, 6.33], "O25": [6.53, 4.81, 5.59], "O26": [-0.07, 3.03, 7.79], "O28": [5.38, 10.14, 0.03], "O31": [1.16, 1.13, 9.82], "O32": [4.27, 7.55, 7.49], "O36": [6.59, 11.2, 2.28], "O37": [5.35, 1.38, 0.88], "O38": [0.63, 7.51, 2.65], "O39": [2.45, 9.08, 1.34], "O40": [3.25, 2.73, 10.52], "O41": [5.41, 4.0, 11.82], "O42": [0.64, 6.32, 5.06], "O44": [0.52, 10.1, 2.9], "O48": [1.59, 10.78, 8.06], "O49": [10.45, 4.96, 7.54], "O50": [2.36, 5.34, 11.86], "O52": [2.51, 4.05, 2.84], "O54": [10.95, 4.02, 5.15], "O55": [2.3, 8.61, 9.23], "O56": [5.01, 7.48, 4.29], "O57": [8.45, 6.19, 0.56], "O58": [10.66, 7.48, 8.54], "O59": [10.65, 5.23, -0.78], "O60": [2.08, 5.7, 9.15], "O61": [9.29, 2.79, 9.59], "O63": [10.74, 11.56, 7.59], "O64": [2.77, 2.34, 7.83], "O67": [0.75, 3.27, 0.53], "Te71": [0.6, 8.87, 1.14], "Te75": [2.02, 1.24, 6.25], "Te76": [2.92, 8.96, 7.48], "Te77": [1.95, -0.71, 9.89], "Te79": [2.52, 6.78, 10.58], "Te80": [5.8, 10.82, 9.2], "Te89": [5.04, 6.29, 6.22], "Te90": [8.81, 4.41, 10.92], "Te91": [3.6, 7.97, 2.96], "Te94": [11.58, 5.88, 8.7], "Te100": [1.76, 2.87, 9.32], "Te101": [4.84, 11.05, 1.56]}}]}